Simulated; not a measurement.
{"formula": "Ti4PdZn", "space_group": "P4/mmm", "property": "plasma frequency and Fermi velocity", "method": {"name": "r²SCAN", "program": "The DFT code and BoltzTraP2 26.3.1", "known_error": "In our tests on 28 metals, its plasma frequencies missed the measured ones by 13% in the median and were mostly too high, most of all in the magnets Fe and FeSn, at 1.7 and 2.6 times the measured."}, "notes": ["BoltzTraP2 interpolated the bands from 216 irreducible k-points. The sums over the Fermi surface are at 300 K, without spin–orbit coupling. The plasma frequency is Drude's, unscreened. All electrons are taken to have one mean free path λ, which isn't calculated. Correlations that make electrons heavier are left out."], "values": {"plasma_frequency_eV": 3.59, "rms_fermi_velocity_1e5_m_per_s": 3.33, "resistivity_times_mean_free_path_1e-16_ohm_m2": 13.3, "lowest_plasma_frequency_eV": 2.78, "highest_plasma_frequency_eV": 3.93, "resistivity_times_mean_free_path_along_best_axis_1e-16_ohm_m2": 11.2, "resistivity_times_mean_free_path_along_worst_axis_1e-16_ohm_m2": 21.6}, "structure": {"cell": {"a": 3.068, "c": 10.188}, "sites": [["Ti", "2g", 0, 0, 0.3365], ["Ti", "2h", 0.5, 0.5, 0.1643], ["Pd", "1a", 0, 0, 0], ["Zn", "1d", 0.5, 0.5, 0.5]], "relaxed_in": "r²SCAN", "starting_structure": "a calculated one, made by putting other elements into a structure from the Materials Project or the Crystallography Open Database and relaxing it with the learned potential PET-OMat"}, "ground_state": {"method": "r²SCAN", "program": "dft", "energy_above_hull_meV_per_atom": 0, "magnetic_order": "none"}, "notes_on_the_results": {"notes": ["The plasma frequency is 3.93 eV in the ab plane and 2.78 along c, with a root mean square of 3.59. On their own k-mesh, these sums have 0.71 states per eV and atom at the Fermi level.", "The resistivity times λ is 11.2 × 10⁻¹⁶ Ω m² in the ab plane and 21.6 along c, with a harmonic mean of 13.3."]}, "run_times": {"this_property": ["r²SCAN single point with band energies, 3 runs (6 atoms, 486 k-points): from 13 s (bands at 84 k-points) to 23 s (bands at 320 k-points) on 4 vCPUs (AMD EPYC), summing to 56 s.", "BoltzTraP2, band interpolation and Boltzmann transport, 2 runs (6 atoms, 5 bands): 4 s (84 irreducible k-points) and 4 s (216 irreducible k-points) on 4 vCPUs (AMD EPYC).", "Together these used 4.3 vCPU-minutes."]}}